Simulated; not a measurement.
{"formula": "MgZnMoO4", "space_group": "Imma", "property": "effective masses", "method": {"name": "r²SCAN+U without spin–orbit coupling or phonons, as the bare bands' conductivity masses, averaged over each edge's carriers at 300 K", "program": "The DFT code and BoltzTraP2 26.3.1"}, "notes": ["A carrier's mass is the harmonic mean over directions.", "The distance to the next band is the least at one k-point, among the states within 0.1 eV of the edge.", "The moments are held in their order, which a real crystal may have lost at 300 K. Another order, even of nearly the same energy, can halve or double a heavy mass.", "These masses can depend strongly on the U, and with the same U two codes differed by a quarter in one of our tests. Real carriers in such a crystal may hop as small polarons, which are left out.", "Coordinates of k are in the reciprocal axes of the conventional cell.", "The remaining notes are on the crystal's structure and ground state.", "The gap in r²SCAN+U may be too narrow, but a U on Mo or W can also open a gap in a crystal that is really a metal.", "r²SCAN+U can choose the wrong magnetic order, or give one to a crystal that really has none."], "caution": "Some of these results are doubtful; see the notes after them.", "structure": {"cell": {"a": 6.059, "b": 5.993, "c": 8.604}, "sites": [["Mg", "4c", 0.25, 0.25, 0.25], ["Zn", "4e", 0, 0.25, 0.6335], ["Mo", "4a", 0, 0, 0], ["O", "8h", 0, 0.0143, 0.2307], ["O", "8i", 0.2393, 0.25, 0.0073]], "relaxed_in": "r²SCAN+U (U = 2.7 eV on Mo)", "starting_structure": "a calculated one from the Alexandria database"}, "values": {"electron_mass_mₑ": 5.1, "electron_masses_by_direction_mₑ": {"along b": 3.3, "along c": 4.9, "along a": 13}, "electron_density_of_states_mass_mₑ": 5.2, "effective_density_of_conduction_states_at_300_K_per_cm3": 3e+20, "conduction_bottom_at": "Γ", "distance_to_the_next_conduction_band_of_its_spin_eV": 1.13, "hole_mass_mₑ": 2.2, "hole_masses_by_direction_mₑ": {"along b": 1.8, "along c": 1.9, "along a": 3.3}, "hole_density_of_states_mass_mₑ": 2.3, "effective_density_of_valence_states_at_300_K_per_cm3": 8.6e+19, "valence_top_at": "zone-boundary point k = (0, 0, 1)", "distance_to_the_next_valence_band_of_its_spin_eV": 0.93}, "ground_state": {"method": "r²SCAN+U", "program": "dft", "energy_above_hull_meV_per_atom": 17, "magnetic_order": "antiferromagnetic"}, "notes_on_the_results": {"notes": ["The remaining notes are on the crystal's structure and ground state.", "A U works against bonds between atoms of Mo or W, and favours moments in their place: in our tests with r²SCAN, it removed the pairs of MoO₂'s measured structure, and took the real La₂Mo₂O₇ from 9 to 67 meV per atom above the hull. Here such atoms have moments and lie near enough to bond, so those moments, the structure and any gap may be false, and the crystal may seem more stable than it is."], "on_the_method": {"known_error": "We have no test on magnets or on bands as narrow as its electrons', whose masses depend strongly on the functional and the U, and whose real carriers often hop as small polarons."}}, "run_times": {"this_property": ["r²SCAN+U single point with band energies, 5 runs (14 atoms, 288 k-points, spin-polarised): from 16 s (bands at 100 k-points) to 38 s (bands at 320 k-points) on 16 vCPUs (AMD EPYC), summing to 2.4 min.", "BoltzTraP2, band interpolation and Boltzmann transport (14 atoms, 6 bands, 500 irreducible k-points): 9 s on 4 vCPUs (AMD EPYC).", "Together these used 39 vCPU-minutes."]}}